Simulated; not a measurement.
{"formula": "Sc2Se3", "space_group": "C2/m", "property": "dielectric response", "method": {"name": "r²SCAN perturbation theory, at 0 K", "program": "dft", "known_error": "In our tests against measurements, in r²SCAN, electronic permittivities over 5, in transition metals' compounds, were typically 16% too high (12 crystals), and static ones from 20 to 40 were 16% off (20, mostly measured at room temperature)."}, "notes": ["In our tests on crystals that have gaps under 1.5 eV and no Pb or Bi, the electronic permittivity was up to 40% off.", "The indices and the reflectance, at normal incidence, hold well below the gap and above the vibrations, and the polarisability is by Clausius and Mossotti's relation. A single permittivity is a mean over directions, and the single index and the reflectance follow from the mean electronic permittivity. The principal indices are listed lowest first, and the birefringence is their spread.", "Tensors have x along a and y in the plane of a and b, and a Born tensor is that of the atom at its site's listed position, with a row for each direction of the field. An element's sites are numbered in the structure's order.", "The listed frequencies are harmonic, at Γ and transverse, with each degenerate set given once. Stability away from Γ wasn't calculated."], "caution": "Some of these results are doubtful; see the notes after them.", "structure": {"cell": {"a": 6.67, "b": 11.542, "c": 6.666, "beta": 109.55}, "sites": [["Sc", "2a", 0, 0, 0], ["Sc", "2d", 0, 0.5, 0.5], ["Sc", "4g", 0, 0.3339, 0], ["Se", "4i", 0.2565, 0, 0.7514], ["Se", "8j", 0.2487, 0.3362, 0.7553]], "relaxed_in": "r²SCAN", "starting_structure": "a calculated one from the Alexandria database"}, "values": {"static_permittivity": 22.6, "electronic_permittivity": 8.45, "ionic_permittivity": 14.1, "refractive_index": 2.91, "principal_refractive_indices": [2.836, 2.936, 2.949], "birefringence": 0.113, "reflectance_below_the_gap": 0.238, "electronic_polarisability_Å3_per_formula_unit": 20.6, "static_permittivity_tensor": [[23.5, 0, 0.4], [0, 21.6, 0], [0.4, 0, 22.7]], "electronic_permittivity_tensor": [[8.69, 0, 0.05], [0, 8.62, 0], [0.05, 0, 8.05]], "born_charges_e": [{"site": "Sc1", "mean": 3.72, "tensor": [[5.41, 0, 0.03], [0, 3.21, 0], [-0.18, 0, 2.54]]}, {"site": "Sc2", "mean": 4.71, "tensor": [[3.7, 0, 0.06], [0, 3.6, 0], [0.06, 0, 6.83]]}, {"site": "Sc3", "mean": 3.69, "tensor": [[3.74, 0, -0.03], [0, 4.82, 0], [0.15, 0, 2.51]]}, {"site": "Se1", "mean": -2.55, "tensor": [[-3.03, 0, 1.07], [0, -2.31, 0], [0.98, 0, -2.31]]}, {"site": "Se2", "mean": -2.68, "tensor": [[-2.64, 0.36, -0.54], [0.31, -2.96, 0.91], [-0.54, 0.88, -2.44]]}], "infrared_active_frequencies_cm-1": [98, 115, 120, 137, 144, 153, 159, 169, 186, 192, 196, 206, 254, 266, 304], "permittivity_that_each_adds": [0.54, 0.21, 0.59, 0.16, 1.39, 0.05, 1.15, 3.28, 3.4, 1.56, 0.41, 1.07, 0.18, 0.11, 0.05], "other_optical_frequencies_cm-1": [104, 117, 125, 133, 144, 153, 160, 178, 191, 202, 233, 254], "highest_polar_longitudinal_frequency_cm-1": 312}, "ground_state": {"method": "r²SCAN", "program": "dft", "energy_above_hull_meV_per_atom": 0, "magnetic_order": "none"}, "notes_on_the_results": {"notes": ["The k-mesh may be coarse for the vibrations. It wasn't refined further, since a small error in their forces would change the static permittivity by under 4%.", "Of the 14.1 that the ions add to the mean permittivity, 3.40 comes from the vibration at 186 cm⁻¹ (kinetic energy 76% Sc and 24% Se), 3.28 from that at 169 cm⁻¹ (55% Sc and 45% Se) and 1.56 from that at 192 cm⁻¹ (56% Se and 44% Sc). The lowest vibration that adds 0.1 or more is at 98 cm⁻¹ (68% Se and 32% Sc), and adds 0.54. The polar vibrations' mean frequency, weighted by what each adds and taken over inverse squares, is 163 cm⁻¹.", "The lowest optical vibration's kinetic energy is 68% Se and 32% Sc, and the highest one's 89% Sc and 11% Se.", "The structure's symmetry forbids piezoelectricity.", "The remaining notes are on the crystal's structure and ground state.", "At its size, the gap in r²SCAN is typically 20 to 40% too narrow, by our tests, and can be under half the real one."]}, "run_times": {"this_property": ["r²SCAN DFPT Γ-point phonons, permittivity and Born charges with their ground state (10 atoms, 4×4×4 k-mesh, 6×6×6 k-mesh for the density and further k-points of its own for the field's response): 92 s on 16 vCPUs (AMD EPYC)."]}}